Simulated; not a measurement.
{"material": "amorphous Si₀.₈Al₀.₂O₁.₉ on monolayer WS₂", "family": "amorphous insulators on monolayer channels", "design": {"channel": "WS2", "host": "Si", "guest": "Al", "share": 0.2, "nitrogen": 0}, "what": "one cell of amorphous Si₀.₈Al₀.₂O₁.₉", "formula": "Al8O76Si32", "method": "Quenched from the melt with the learned potential PET-MAD, which also gave the vibrations, and relaxed with its cell in r²SCAN (our DFT code). The gap with vibrations is from one snapshot, so its difference from the gap at rest is noisy. A gap is at Γ. It passes over one filled level for every 20 anions, and up to as many empty ones that are spread over fewer than ten atoms. The optical permittivity is from r²SCAN in VASP.", "check_against_measurements": {"summary": "This method failed its check, against 20 barriers for holes by photoemission on MoS₂ and WS₂ of one or more layers. A change of insulator was 1.31 eV off (root mean square), where 0.5 was allowed and predicting no change gives 1.28. The values were 1.0 eV off, and the worst, one each of TiO₂ and ZnO, 2.5 eV. Three changes of channel on silica were 0.95 eV off, against 0.57. Six conduction edges by internal photoemission were from 0.4 eV too low to 1.4 eV too high. These figures are from before hydrogen was tethered to the anions in the melt. The channel's gap, which the barrier for electrons subtracts, is unchecked, as are the density, the permittivity and the bonds.", "properties": {}}, "caveats": ["By our own rule, a cell is partly crystallised if its cations' strongest Bragg peak is over half a perfect crystal's. Glassy ones have 0.15 to 0.4 of it, and some lie between.", "The hybrid's gaps of these glasses can miss those of real films by about 2 eV either way. Silica's is 9.9 eV against a measured 8.9 (Afanas'ev and Stesmans, 2000)."], "quench_ps": 13.8, "partly_crystallised": false, "density_g_cm3": 2.244, "optical_permittivity_zz": 2.137, "gap_ev": {"r2scan": 5.449, "hse06": 6.557, "dielectric_dependent_pbe0": 9.586, "dielectric_dependent_pbe0_with_vibrations": 9.342}, "cations": {"Al": {"anions_around": 4.25, "median_bond_angstrom": 1.751}, "Si": {"anions_around": 4.0, "median_bond_angstrom": 1.622}}, "largest_force_left_ev_angstrom": 0.063, "structure_from_learned_potential": {"lattice_angstrom": [[11.962, 0.0, 0.0], [0.0, 11.962, 0.0], [0.0, 0.0, 11.962]], "sites_fractional": [["O", 0.5802, 0.7645, 0.9251], ["Si", 0.0446, 0.0584, 0.4905], ["O", 0.3798, 0.9844, 0.5622], ["Si", 0.9382, 0.0769, 0.055], ["Si", 0.0882, 0.907, 0.2886], ["O", 0.0269, 0.5976, 0.3481], ["O", 0.8118, 0.2585, 0.7972], ["Si", 0.3779, 0.2667, 0.146], ["Al", 0.2424, 0.8282, 0.7641], ["O", 0.6402, 0.1507, 0.8913], ["O", 0.8135, 0.6125, 0.874], ["O", 0.7437, 0.039, 0.3623], ["O", 0.2187, 0.634, 0.4527], ["O", 0.5087, 0.7897, 0.1264], ["Si", 0.768, 0.1502, 0.8614], ["O", 0.8635, 0.496, 0.0307], ["O", 0.5216, 0.9722, 0.9948], ["Si", 0.5521, 0.3149, 0.3409], ["O", 0.8758, 0.8191, 0.8132], ["O", 0.2502, 0.9683, 0.7943], ["O", 0.2886, 0.1673, 0.1806], ["Si", 0.2852, 0.2664, 0.6188], ["O", 0.6313, 0.8336, 0.3912], ["Si", 0.3608, 0.6299, 0.8864], ["O", 0.0116, 0.4117, 0.4626], ["O", 0.9484, 0.9403, 0.0027], ["Si", 0.7721, 0.3826, 0.3626], ["Al", 0.8745, 0.9868, 0.2794], ["O", 0.1138, 0.3405, 0.0124], ["Si", 0.5972, 0.489, 0.5023], ["O", 0.0876, 0.3962, 0.2552], ["Al", 0.7893, 0.6229, 0.0379], ["Si", 0.0991, 0.6863, 0.4177], ["O", 0.1521, 0.6024, 0.659], ["O", 0.1733, 0.3338, 0.5836], ["Si", 0.6059, 0.8946, 0.9092], ["O", 0.2361, 0.6048, 0.928], ["O", 0.3654, 0.5617, 0.5916], ["O", 0.595, 0.6201, 0.4605], ["O", 0.0003, 0.9849, 0.3706], ["Si", 0.2875, 0.0959, 0.8132], ["O", 0.5957, 0.2027, 0.4094], ["Si", 0.7206, 0.1597, 0.4388], ["O", 0.9345, 0.43, 0.8145], ["Si", 0.307, 0.0651, 0.4841], ["O", 0.4189, 0.1069, 0.8337], ["Si", 0.126, 0.6282, 0.001], ["Si", 0.9787, 0.817, 0.072], ["O", 0.0395, 0.735, 0.5301], ["O", 0.29, 0.7705, 0.6201], ["O", 0.58, 0.9732, 0.2203], ["O", 0.4578, 0.2814, 0.256], ["Si", 0.5461, 0.6936, 0.0358], ["Si", 0.2978, 0.0452, 0.2307], ["O", 0.1748, 0.9888, 0.2333], ["O", 0.8722, 0.4489, 0.3041], ["O", 0.0428, 0.1909, 0.4681], ["O", 0.8443, 0.123, 0.9711], ["O", 0.8162, 0.0423, 0.7828], ["Si", 0.0524, 0.6985, 0.6627], ["O", 0.5453, 0.8008, 0.5899], ["O", 0.2508, 0.1692, 0.7041], ["O", 0.7435, 0.9045, 0.6062], ["O", 0.3495, 0.7521, 0.8305], ["O", 0.5572, 0.4806, 0.6327], ["O", 0.7088, 0.718, 0.7122], ["O", 0.8742, 0.7372, 0.0657], ["O", 0.1325, 0.7971, 0.3453], ["O", 0.2257, 0.1621, 0.9156], ["Si", 0.9383, 0.3025, 0.774], ["Si", 0.0057, 0.4618, 0.3355], ["Si", 0.428, 0.4791, 0.6789], ["O", 0.4408, 0.621, 0.9969], ["O", 0.3056, 0.3766, 0.1294], ["O", 0.5972, 0.9103, 0.7743], ["O", 0.3722, 0.9646, 0.152], ["O", 0.4099, 0.5328, 0.8015], ["O", 0.5121, 0.4104, 0.4303], ["Al", 0.8205, 0.0247, 0.6306], ["Si", 0.6525, 0.8361, 0.6734], ["Si", 0.5525, 0.7459, 0.4555], ["Si", 0.6744, 0.9253, 0.3039], ["O", 0.6527, 0.6266, 0.0786], ["O", 0.0952, 0.7619, 0.0325], ["O", 0.0291, 0.2301, 0.8416], ["O", 0.4575, 0.217, 0.0487], ["O", 0.9629, 0.2954, 0.6424], ["O", 0.7235, 0.4445, 0.4766], ["O", 0.6636, 0.3681, 0.2811], ["O", 0.929, 0.6497, 0.6933], ["O", 0.3267, 0.1966, 0.5087], ["O", 0.7843, 0.8785, 0.2464], ["O", 0.9933, 0.8745, 0.1971], ["Si", 0.9182, 0.5195, 0.9107], ["Al", 0.5055, 0.1347, 0.9424], ["Al", 0.847, 0.9352, 0.8872], ["Si", 0.8311, 0.7022, 0.7698], ["O", 0.3456, 0.0426, 0.3563], ["O", 0.4244, 0.7712, 0.4294], ["O", 0.7244, 0.9248, 0.9593], ["O", 0.9584, 0.0192, 0.5827], ["O", 0.0276, 0.5952, 0.9139], ["O", 0.1328, 0.5569, 0.1113], ["O", 0.7446, 0.129, 0.565], ["Si", 0.1112, 0.2231, 0.9518], ["Al", 0.1636, 0.4144, 0.1299], ["O", 0.1749, 0.0223, 0.4948], ["O", 0.0567, 0.1301, 0.0363], ["Al", 0.3968, 0.8446, 0.5526], ["Si", 0.2575, 0.6379, 0.5812], ["Si", 0.0482, 0.3085, 0.5386], ["Si", 0.4954, 0.9232, 0.1261], ["O", 0.8088, 0.2537, 0.3949], ["O", 0.3764, 0.354, 0.6679], ["O", 0.1019, 0.7921, 0.7444], ["O", 0.898, 0.0844, 0.1798]]}, "structure_after_r2scan": {"lattice_angstrom": [[12.078, 0.141, 0.041], [0.141, 11.845, -0.303], [0.041, -0.303, 12.066]], "sites_fractional": [["O", 0.5849, 0.7632, 0.92], ["Si", 0.0411, 0.0575, 0.4897], ["O", 0.3733, 0.9808, 0.5633], ["Si", 0.9316, 0.0831, 0.0568], ["Si", 0.0856, 0.9074, 0.286], ["O", 0.0199, 0.5958, 0.3575], ["O", 0.8112, 0.2618, 0.8032], ["Si", 0.3741, 0.2635, 0.1562], ["Al", 0.2416, 0.8275, 0.7642], ["O", 0.6376, 0.157, 0.894], ["O", 0.8219, 0.6185, 0.871], ["O", 0.7426, 0.035, 0.3641], ["O", 0.2177, 0.6387, 0.446], ["O", 0.511, 0.7927, 0.1201], ["Si", 0.7642, 0.1544, 0.8617], ["O", 0.8686, 0.5041, 0.0261], ["O", 0.5273, 0.9748, 0.9967], ["Si", 0.5558, 0.3127, 0.3414], ["O", 0.8798, 0.8231, 0.8091], ["O", 0.2501, 0.9703, 0.7858], ["O", 0.2862, 0.1675, 0.1953], ["Si", 0.2827, 0.266, 0.6232], ["O", 0.6283, 0.8341, 0.3863], ["Si", 0.3605, 0.6322, 0.8839], ["O", 0.0162, 0.4108, 0.468], ["O", 0.9505, 0.9449, 0.0004], ["Si", 0.7748, 0.3731, 0.3668], ["Al", 0.8727, 0.9823, 0.2719], ["O", 0.1138, 0.3469, 0.0117], ["Si", 0.6008, 0.4922, 0.5017], ["O", 0.0883, 0.3986, 0.2558], ["Al", 0.7919, 0.6312, 0.032], ["Si", 0.0954, 0.689, 0.4181], ["O", 0.1535, 0.6002, 0.6476], ["O", 0.1691, 0.3344, 0.5967], ["Si", 0.6113, 0.8934, 0.9087], ["O", 0.2413, 0.6033, 0.9315], ["O", 0.363, 0.5535, 0.5788], ["O", 0.6052, 0.6218, 0.4598], ["O", 0.9968, 0.9893, 0.3672], ["Si", 0.2872, 0.0969, 0.8161], ["O", 0.5962, 0.2036, 0.4125], ["Si", 0.7189, 0.1571, 0.4431], ["O", 0.9386, 0.4307, 0.8121], ["Si", 0.2994, 0.056, 0.4849], ["O", 0.4166, 0.1028, 0.8412], ["Si", 0.1307, 0.6288, 0.0032], ["Si", 0.9795, 0.8229, 0.0663], ["O", 0.0414, 0.7427, 0.5336], ["O", 0.2935, 0.7657, 0.6222], ["O", 0.5803, 0.9752, 0.2217], ["O", 0.4592, 0.28, 0.2602], ["Si", 0.5497, 0.6942, 0.0274], ["Si", 0.2954, 0.0418, 0.2342], ["O", 0.1753, 0.9822, 0.2318], ["O", 0.8746, 0.4373, 0.3123], ["O", 0.047, 0.1901, 0.4697], ["O", 0.8399, 0.12, 0.9681], ["O", 0.8119, 0.0437, 0.7802], ["Si", 0.0546, 0.6988, 0.6609], ["O", 0.5498, 0.8038, 0.5895], ["O", 0.2569, 0.1777, 0.7149], ["O", 0.7452, 0.9016, 0.6049], ["O", 0.3446, 0.7555, 0.836], ["O", 0.5567, 0.486, 0.6291], ["O", 0.7153, 0.7176, 0.7094], ["O", 0.8764, 0.745, 0.0586], ["O", 0.1203, 0.7945, 0.3406], ["O", 0.217, 0.1554, 0.921], ["Si", 0.937, 0.2998, 0.7752], ["Si", 0.0051, 0.4579, 0.3431], ["Si", 0.4271, 0.479, 0.6688], ["O", 0.4463, 0.6217, 0.9871], ["O", 0.3023, 0.3747, 0.1385], ["O", 0.6004, 0.9107, 0.7765], ["O", 0.3738, 0.9671, 0.1487], ["O", 0.4056, 0.5367, 0.7906], ["O", 0.5161, 0.417, 0.4266], ["Al", 0.8176, 0.0247, 0.6287], ["Si", 0.6571, 0.8358, 0.6726], ["Si", 0.557, 0.7474, 0.4538], ["Si", 0.6736, 0.9234, 0.3024], ["O", 0.6562, 0.6283, 0.0699], ["O", 0.0979, 0.7659, 0.0328], ["O", 0.025, 0.2269, 0.8436], ["O", 0.4514, 0.2097, 0.0567], ["O", 0.9604, 0.2909, 0.6438], ["O", 0.7253, 0.4405, 0.4801], ["O", 0.6695, 0.3567, 0.2835], ["O", 0.9349, 0.6465, 0.6896], ["O", 0.3145, 0.1895, 0.5112], ["O", 0.7821, 0.8733, 0.2414], ["O", 0.9897, 0.8817, 0.1938], ["Si", 0.925, 0.5243, 0.9089], ["Al", 0.5053, 0.1322, 0.9462], ["Al", 0.8483, 0.9426, 0.8856], ["Si", 0.8367, 0.7034, 0.7667], ["O", 0.3409, 0.0308, 0.358], ["O", 0.4281, 0.7655, 0.433], ["O", 0.7283, 0.9244, 0.9571], ["O", 0.9545, 0.0228, 0.5802], ["O", 0.0354, 0.5943, 0.9145], ["O", 0.1362, 0.5628, 0.1132], ["O", 0.7386, 0.1285, 0.5681], ["Si", 0.1047, 0.2249, 0.9542], ["Al", 0.1629, 0.4185, 0.1329], ["O", 0.1692, 0.0132, 0.4936], ["O", 0.0444, 0.1442, 0.0425], ["Al", 0.3981, 0.8401, 0.558], ["Si", 0.2579, 0.6353, 0.5726], ["Si", 0.0485, 0.3089, 0.5444], ["Si", 0.4983, 0.9275, 0.1247], ["O", 0.81, 0.2449, 0.4008], ["O", 0.3799, 0.3522, 0.6589], ["O", 0.1037, 0.7902, 0.7481], ["O", 0.8852, 0.0851, 0.1789]]}, "run_times": ["r²SCAN and HSE06 on the channel in our DFT code, 2 runs (3 to 12 atoms): 22 to 28 s each on 16 vCPUs (AMD EPYC, Intel Xeon).", "melt, quench and vibrations of the glass with PET-MAD, 6 runs (116 atoms): 2,184 to 2,346 s each on 4 vCPUs (AMD EPYC).", "r²SCAN relaxation of the glass in our DFT code, 6 runs (116 atoms): 107 to 225 s each on 16 vCPUs (AMD EPYC, Intel Xeon).", "levels of the glass in our DFT code, once with HSE06 and twice with dielectric-dependent PBE0, 6 runs (116 atoms): 189 to 423 s each on 16 vCPUs (AMD EPYC).", "melt and quench of the film with PET-MAD, 16 runs (128 atoms): 1,757 to 4,243 s each on 4 vCPUs (AMD EPYC).", "relaxation of the sheet on the film with PET-MAD and D3, 16 runs (164 atoms): 246 to 964 s each on 4 vCPUs (AMD EPYC, Intel Xeon).", "r²SCAN+rVV10 relaxation of the stack in our DFT code, 16 runs (164 atoms): 51 to 255 s each on 16 vCPUs (AMD EPYC, Intel Xeon)."]}